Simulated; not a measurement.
{"fragment": "NH", "formula": "HN", "covered_by": "Al(CH3)*, 5 in the cell, or 5.3 a nm²", "face": "NiAl(110)", "about": "Part of a network of reactions for the thermal atomic layer deposition of NiAl on itself. The slab was cut from the crystal at rev-vdW-DF2's lattice (a = 2.881 Å), and is 6.2 Å thick, with its lowest 50% of atoms held and Al and Ni outermost. In rev-vdW-DF2 it had the lowest surface energy of 8 endings of 5 low-index faces that aren't polar, each in its smallest cell, at chemical potentials midway between those of the film's equilibria with its two neighbouring solids. In rev-vdW-DF2's tests of this slab with Cl, CO and an adatom, a finer k-mesh than the energies' moved an energy of adsorption by up to 0.02 eV (1.2%), a wider cell (where the site was the same) by 0.01 eV (1.1%), and more held layers by 0.04 eV (2.9%), where the percentages are of those energies' mean size.", "method": "Plane-wave PAW DFT in our DFT code. rev-vdW-DF2 made the structures and vibrations, from starts that learned potentials proposed, and r²SCAN+rVV10, optB88-vdW and RPBE are single points on those structures. optB88-vdW is close kin to rev-vdW-DF2, so their agreement shows little. RPBE has no dispersion, so it binds large fragments too weakly, to the slab and to each other. A star marks what is adsorbed. Energies are electronic, with no zero-point energy unless they say so. PET-MAD ran with D3 dispersion. The slab is Al32Ni32, with its lowest 32 atoms held, in a cell of 0.94 nm² by 25 Å, with a dipole correction. Its k-mesh is 2×2 shifted for structures and 3×3 for energies, which are extrapolated from a Gaussian smearing of 0.2 eV. Each energy had a search for lower electronic states. rev-vdW-DF2's also tested for a magnet, and the other methods have spin only where it found one. In a bond or a structure the slab's atoms are marked (s) and the layer's (l), and z is from the slab's highest atom under the layer alone. Atoms count as bonded within 1.22 times the sum of their covalent radii plus 0.1 Å, and hollows of different stacking aren't told apart. Wavenumbers are with the slab held still, so by the reduced mass the stretch of a bond to one of its atoms is too low, by up to about half where that atom is much the lighter. The layer is held still too, so the stretch of a heavy atom's bond to one of its light atoms can be several times too low. The layer's copies are spectators, and whatever the equation names is added to them. Every structure has that same count, which stay whole on the slab but are arranged anew, and its energy is taken against the layer alone, as its own search arranged it, which needn't be the lowest way. What is added can squeeze the spectators into the rest of a small cell, which can cost more than on a wide face at this coverage. Only a metal atom that is added, bare or in a complex, may bond to spectators, and not if one of its ligands is their like. Any other bond to one counts as another species, and so as another step. Whether such a layer would form, or last at a process's temperature, isn't tested here.", "the_layer_alone_in_rev-vdW-DF2": {"copies_by_their_bonds": {"Al to 2 Al and 2 Ni": 5}, "contacts_of_bonding_length_between_copies": {"Al–Al": 2}}, "known_errors": ["Against 9 binding energies of H, O and small molecules on Ru, Rh and Ir, derived from measurements, the mean absolute error was 0.33 eV (29% of the mean size) in rev-vdW-DF2, 0.49 (43%) in r²SCAN+rVV10, 0.33 (29%) in optB88-vdW and 0.29 (25%) in RPBE. In rev-vdW-DF2, all of them were too strong. RPBE's error is mostly that of NH₃ and two alkanes, which it binds too weakly or not at all. In rev-vdW-DF2, 7 differences between them of over 0.2 eV (0.61 on average) were 25% off, and 100% had the right sign. So rev-vdW-DF2 missed our pass mark (0.2 eV and 25%, with differences under 50% off and 85% right in sign). Trends between faces are barely tested. No measured case had a halogen, a precursor or a large ligand, or was on Mo or a compound.", "That check is of clean faces. Among spectators only two values were checked, water's binding among O on Ru and CO's barrier to burning among O on Rh (with 0.44 of a layer, against the measured 0.5), and the mean absolute error was 0.18 eV (20% of the mean size) in rev-vdW-DF2, 0.33 (37%) in r²SCAN+rVV10, 0.18 (21%) in optB88-vdW and 0.27 (30%) in RPBE. These are too few for a pass.", "A lower arrangement may exist. A fragment that is no step's reactant has seldom had such a start.", "Of 161 random states and tops on covered faces, a search twice as long from another seed found one lower by over 0.1 eV for 29 (18%), by 1.12 eV at most, and only a higher one for 25. It found one for 1 of the 2 that had none.", "In 14 random cases with no spin in the narrower cells, VASP's r²SCAN+rVV10 gave the saddles' heights over their two ends within 0.008 eV of this program's on average (1.0% of their mean size), and 0.04 eV at worst."], "search": "The learned potential PET-MAD relaxed 72 starts, and then 32 changes to the lowest. Some were set aside, as it bonded to a spectator (30 starts); a spectator broke up (14 starts). Another learned potential relaxed the lowest again. DFT relaxed 5 of the proposed structures.", "reaction": "NH3(g) → NH* + H2(g)", "its_energy_eV": {"covered": {"rev-vdW-DF2": 0.01, "r²SCAN+rVV10": -0.02, "optB88-vdW": -0.06, "RPBE": 0.57, "range": "0.63 eV, 382% of their mean size (0.07 eV without RPBE)", "signs": "differ, but only by RPBE's"}, "clean": {"rev-vdW-DF2": -0.32, "r²SCAN+rVV10": -0.35, "optB88-vdW": -0.42, "RPBE": 0.18}}, "rise_from_the_clean_face_eV": {"rev-vdW-DF2": 0.32, "r²SCAN+rVV10": 0.33, "optB88-vdW": 0.36, "RPBE": 0.39, "range": "0.07 eV, 20% of their mean size (0.04 eV without RPBE)", "signs": "agree"}, "in_rev-vdW-DF2": {"bonded": "N to 2 Al and 2 Ni", "bonded_on_the_clean_face": "N to 2 Al and 1 Ni", "bonds_to_the_slab_Å": {"N1–Ni(s)": [2.01, 2.02], "N1–Al(s)": [2.01, 2.02]}, "own_bonds_Å": {"N1–H2": 1.03}, "bader_charge_e": -1.31, "bader_charges_e": {"N1": -1.65, "H2": 0.34}, "work_function_eV": {"the_layer_alone": 4.17, "with_it": 4.04}, "wavenumbers_cm-1": "332 412 433 837 858 3333", "to_the_nearest_spectators_Å": ["N1–Al(l) 3.24", "N1–Al(l) 4.16", "N1–Al(l) 4.20"], "structure_Å": "N1 0.00 0.00 0.79; H2 -0.04 -0.05 1.82; Al(s) -1.48 1.07 -0.07; Al(s) 1.48 -1.06 -0.06; Ni(s) 0.99 1.48 -0.14; Ni(s) -0.99 -1.42 -0.25; Al(l) 1.83 2.47 1.82; Al(l) -3.15 2.54 1.74; Al(l) 3.17 -2.59 1.75"}, "doubts": ["Some of these results are doubtful; see the notes after them."], "notes_on_the_results": {"doubts": ["In rev-vdW-DF2 1 of 5 starts of NH* didn't stay as they were. The lowest of those bonded to a spectator, or changed or pushed off one, 0.46 eV below the given state, which may be short-lived."]}, "run_times": ["a search for a fragment's layers with the learned potential PET-MAD (119 atoms): 1,716 s on 16 vCPUs (AMD EPYC).", "anneals by molecular dynamics, and relaxations with a learned potential, and not DFT (89 atoms): 105 s on one shared H100.", "relaxations with a learned potential, and not DFT, 2 runs (89 to 91 atoms): 1 to 2 s each on one shared H100.", "rev-vdW-DF2 relaxation of a slab in our DFT code, 10 runs (89 to 91 atoms): 100 to 443 s each on 16 vCPUs (AMD EPYC, Intel Xeon).", "rev-vdW-DF2 single point on a slab in our DFT code, with a search for lower electronic states, 3 runs (89 to 91 atoms): 42 to 398 s each on 16 vCPUs (AMD EPYC, Intel Xeon).", "a search for a fragment's poses with the learned potential PET-MAD (66 atoms): 116 s on 16 vCPUs (Intel Xeon).", "a search for a fragment's poses among spectators with the learned potential PET-MAD (91 atoms): 443 s on 16 vCPUs (AMD EPYC).", "r²SCAN+rVV10 single point on a slab in our DFT code, with a search for lower electronic states, 2 runs (89 to 91 atoms): 118 to 143 s each on 16 vCPUs (AMD EPYC).", "optB88-vdW single point on a slab in our DFT code, with a search for lower electronic states, 2 runs (89 to 91 atoms): 50 to 53 s each on 16 vCPUs (AMD EPYC).", "RPBE single point on a slab in our DFT code, with a search for lower electronic states, 2 runs (89 to 91 atoms): 21 to 30 s each on 16 vCPUs (AMD EPYC).", "rev-vdW-DF2 force constants of an adsorbate by finite differences in our DFT code (91 atoms): 126 s on 16 vCPUs (AMD EPYC)."]}